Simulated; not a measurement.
{"formula": "DyMg2", "space_group": "P6_3/mmc", "property": "orbital make-up of the electronic states", "method": {"name": "r²SCAN, with Löwdin's projections of the states", "program": "our DFT code", "known_error": "In our tests on 61 crystals, our DFT code and VASP agreed within 0.05 eV on a centre and 1 point on a share nine times in ten, but another choice of orbitals often changes a share by 10 to 60% of itself, and typically moves a centre by 0.1 eV, or by 0.3 for an early metal's d and 0.7 for a metal's p."}, "notes": ["Our DFT code projects the states on free atoms' orbitals, made orthogonal by Löwdin's method, and our own script averages over energy, so counts and shares are approximate.", "A shell's centre is the mean energy of the middle 80% of its filled states, over all its element's atoms, and its marks are the means around their 10% and 90% points. Its count includes its share of the bonds, so a formally empty shell has one too.", "Energies are from the Fermi level, and states are counted down to −17 eV. A shell may have gaps between its marks, so its centre is a mean and needn't be a level. Weight in a distant band can pull a mark far out, and the centre too.", "Densities of states are of both spins, and are converged to about 5%, except beside narrow peaks and in dips. Those at the Fermi level are averaged over about 0.1 eV, so beside a steep edge they take in its tail.", "The rest of the states lies in shells that aren't named, such as most elements' outer s, or in no orbital, as between the atoms. Most metals' empty p shells aren't projected on, so their neighbours' counts and shares take in part of that weight.", "The d shell of Dy is wide enough to take in part of the neighbours' states, so its weight in the filled states and at the Fermi level can be too high.", "The remaining notes are on the crystal's structure and ground state.", "Dy is calculated as trivalent, with its 4f electrons held in the core, so their moment and levels are left out. Its PAW file is pslibrary's, regenerated with an added f projector that was set by agreement with VASP."], "values": {"filled_shells": {"Dy 5d": {"electrons_per_atom": 2.5, "centre_eV": -1.17, "lower_mark_eV": -3.2, "upper_mark_eV": -0.2}}, "states_at_the_fermi_level_per_eV_per_atom": 0.93, "mean_states_per_eV_per_atom_in_ranges_from_the_fermi_level": {"−1.5 to 0 eV": 0.67, "−0.3 to 0 eV": 0.86, "0 to 0.3 eV": 1.0, "0 to 1.5 eV": 0.71}, "shares_at_the_fermi_level_percent": {"Dy 5d": 63, "the rest": 37}, "states_at_the_fermi_level_per_eV_per_atom_of_its_element": {"Dy 5d": 1.75}}, "structure": {"cell": {"a": 6.037, "c": 9.792}, "sites": [["Dy", "4f", "1/3", "2/3", 0.0649], ["Mg", "2a", 0, 0, 0], ["Mg", "6h", 0.8291, 0.6582, 0.25]], "relaxed_in": "r²SCAN", "starting_structure": "a measured one from the Crystallography Open Database"}, "ground_state": {"method": "r²SCAN", "program": "our DFT code", "energy_above_hull_meV_per_atom": 0, "magnetic_order_without_4f_moments": "none"}, "notes_on_the_results": {"notes": ["Within 1.5 eV of the Fermi level the density of states, per eV and atom and averaged over about 0.1 eV, is highest (1.26) at +0.50 eV. It stays above half of that from −0.72 to +0.88 eV. Within 1.5 eV of the Fermi level it is lowest (0.18) at +1.25 eV."]}, "run_times": {"this_property": ["Our DFT code, r²SCAN single point with density of states (12 atoms, 196 k-points, 1,183-point k-mesh for the density of states): 16 s on 16 vCPUs (AMD EPYC)."]}}